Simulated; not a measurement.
{"formula": "La2RhIr3Si4", "space_group": "P-4m2", "property": "Mössbauer parameters", "of": {"nucleus": "193Ir"}, "method": {"name": "r²SCAN", "program": "dft", "known_error": "These runs use's own PAW data, which differ from the ground state's."}, "notes": ["Spin–orbit coupling is left out, which can move the gradients at and beside Ir. In our tests it moved some heavy elements' by next to nothing, and Bi's in Bi₂Se₃ by over half."], "values": {"sites": {"Ir1": {"isomer_shift_mm_per_s": 0.17, "quadrupole_splitting_mm_per_s": 1.28, "Vzz_1e21_V_per_m2": 8.33, "asymmetry": 0, "Vzz_axis": "along c"}, "Ir2": {"isomer_shift_mm_per_s": 1.23, "quadrupole_splitting_mm_per_s": -0.59, "Vzz_1e21_V_per_m2": -3.6, "asymmetry": 0.59, "Vzz_axis": "along c (towards a neighbouring Si)"}}, "mean_isomer_shift_mm_per_s": 0.87}, "structure": {"cell": {"a": 4.209, "c": 9.936}, "sites": [["La", "2g", 0, 0.5, 0.2562], ["Rh", "1a", 0, 0, 0], ["Ir", "1b", 0.5, 0.5, 0], ["Ir", "2g", 0, 0.5, 0.6264], ["Si", "1c", 0.5, 0.5, 0.5], ["Si", "1d", 0, 0, 0.5], ["Si", "2g", 0, 0.5, 0.8734]], "relaxed_in": "r²SCAN", "starting_structure": "a calculated one from the Alexandria database"}, "ground_state": {"method": "r²SCAN", "program": "dft", "energy_above_hull_meV_per_atom": 21, "magnetic_order": "none"}, "notes_on_the_results": {"notes": ["The parameters are for atoms at rest. Velocities are for the γ ray of 73 keV. The splitting has the sign of eQVzz, for the ground level's tabulated quadrupole moment Q of +751 mb (Stone, IAEA, INDC(NDS)-0833, 2021). A site's number counts its element's sites in the structure's order.", "By Löwdin's projections in the DFT code, Ir1's d orbitals hold 8.07 electrons, and dxy + dx²−y² − (dxz + dyz)/2 − dz² is −0.19, with z along the axis of Vzz; Ir2's d orbitals hold 8.10 electrons, and dxy + dx²−y² − (dxz + dyz)/2 − dz² is −0.04, with z along the axis of Vzz. These counts move charge from anions to cations, so they compare only between sites with like neighbours, and to about 0.03 electron. A positive imbalance makes Vzz more positive, but uneven p orbitals, which aren't counted, often outweigh it.", "The isomer shift is against Ir metal, from the density at the nucleus by a straight line that is fitted to the measured shifts of 7 sites. So few sites make the known error itself unsure, and five of them are complex ions, which we calculated in salts of our own choice.", "The remaining notes are on the crystal's structure and ground state.", "Another structure of this formula, one built by analogy with a form of Nd₂Ru₃RhSi₄, in space group P-4m2 too but with its atoms arranged differently, lies 21 meV per atom below the crystal."]}, "run_times": {"this_property": ["r²SCAN single point with electric field gradients (10 atoms, 2,250 k-points): 3.0 min on 4 vCPUs (Intel Xeon).", "r²SCAN single point with electric field gradients on a coarser k-mesh as a check (10 atoms, 1,024 k-points): 86 s on 4 vCPUs (Intel Xeon).", "r²SCAN single point (10 atoms, 486 k-points): 29 s on 4 vCPUs (AMD EPYC).", "Together these used 20 vCPU-minutes."]}}